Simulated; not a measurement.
{"formula": "V4FeGaC2", "space_group": "P-6m2", "property": "electric field gradients and quadrupole couplings", "method": {"name": "r²SCAN", "program": "dft", "known_error": "In our tests on 74 crystals, none a known magnet or with a U, 83 quadrupole couplings lay typically 10% from the measured ones, but small ones can be far off, and in four salts with nearly degenerate d orbitals Fe's Mössbauer splittings were mostly 1.6 to 3 times too large."}, "notes": ["The gradients are for atoms at rest. Vzz is the tensor's principal value of largest size. A coupling is the size of eQVzz/h, for the isotope's tabulated quadrupole moment Q (Stone, IAEA, INDC(NDS)-0833, 2021). A site's number counts its element's sites in the structure's order.", "The gradients are those of the magnetic state, whose order, uneven filling of the orbitals or slight distortion can give a site a gradient or an asymmetry that the structure's symmetry forbids. Where it makes a site's atoms differ, the largest is given. An NQR line leaves out the hyperfine field of that order, which would split it.", "The remaining notes are on the crystal's structure and ground state.", "r²SCAN puts the magnetic metals Cr, Fe and Co too low in energy beside many of their compounds, so one that has been made can seem unstable, most of all where that element is among its competing phases.", "r²SCAN can give a metal moments that are too large, or that the real one lacks, and can choose the wrong order."], "caution": "Some of these results are doubtful; see the notes after them.", "structure": {"cell": {"a": 2.885, "c": 12.764}, "sites": [["V", "2g", 0, 0, 0.3355], ["V", "2h", "1/3", "2/3", 0.1588], ["Fe", "1a", 0, 0, 0], ["Ga", "1d", "1/3", "2/3", 0.5], ["C", "2i", "2/3", "1/3", 0.2476]], "relaxed_in": "r²SCAN", "starting_structure": "a calculated one from the Open Quantum Materials Database"}, "values": {"sites": {"V1": {"Vzz_1e21_V_per_m2": 1.09, "asymmetry": 0.0, "isotope": "51V", "quadrupole_coupling_size_MHz": 1.37, "highest_NQR_line_MHz": 0.294}, "V2": {"Vzz_1e21_V_per_m2": 0.17, "asymmetry": 0.0, "isotope": "51V", "quadrupole_coupling_size_MHz": 0.209, "highest_NQR_line_MHz": 0.045}, "Fe": {"Vzz_1e21_V_per_m2": -8.98, "asymmetry": 0.0}, "Ga": {"Vzz_1e21_V_per_m2": -12.4, "asymmetry": 0.0, "Vzz_axis": "along c", "isotope": "69Ga", "quadrupole_coupling_size_MHz": 51.1, "highest_NQR_line_MHz": 25.5}, "C": {"Vzz_1e21_V_per_m2": 0.07, "asymmetry": 0.0}}}, "ground_state": {"method": "r²SCAN", "program": "dft", "energy_above_hull_meV_per_atom": 86, "magnetic_order": "ferrimagnetic", "kind_of_order_is_decided_in_this_method": false}, "notes_on_the_results": {"notes": ["By Löwdin's projections, Ga's p orbital along the axis of Vzz holds 1.02 electrons, and the two across it 0.68 each on average. These counts move charge from anions to cations, so they compare only between sites with like neighbours, and to about 0.03 electron. In our tests such counts followed large changes of a gradient, but not always those of about 10%.", "At V1, V2, Fe and C, a coarser mesh of k-points may change the gradient by up to a quarter, or by 0.04 × 10²¹ V/m² where it is small.", "The remaining notes are on the crystal's structure and ground state.", "The magnetic order is undecided, since the lowest states are too close to rank with confidence."]}, "run_times": {"this_property": ["r²SCAN single point with electric field gradients, 2 runs (8 atoms, spin-polarised): 48 s (5,488 k-points) and 81 s (2,420 k-points) on 16 vCPUs.", "r²SCAN single point (8 atoms, 1,156 k-points, spin-polarised): 2.9 min on 4 vCPUs (Intel Xeon).", "Together these used 46 vCPU-minutes."]}}